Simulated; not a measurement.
{"series": "Cs through sheets with a divacancy", "what_changes": "the sheet", "about": "These values are gathered from the members' own records, and the series may have further members that aren't given here. A pair of members is compared in the methods that have both. The methods disagree on it if two put it in opposite orders, each by more than any stated margin, and it's otherwise too close to tell if one is within that margin. Signs are counted likewise. A percentage is null where the mean size is within the margin. Agreement between methods doesn't show that they're right.", "quantities": [{"quantity": "the barrier for one neutral atom to pass through, from where it lands on the upper face (0 where it falls into the opening; a low one can hide a deep trap, as it leaves out the energy to get away), in eV", "methods_and_checks": ["Plane-wave PAW DFT in our DFT code, on a neutral, free-standing sheet. r²SCAN+rVV10 (in TaS₂ and NbS₂, rev-vdW-DF2) relaxed the minima and paths, which the learned potential PET-MAD-S 1.6 proposed, and the other functionals are single points at its structures. The barriers are unchecked, as we found no measured one for a metal's passage through a known opening. Against related measurements, mostly on supported sheets or bulk crystals, r²SCAN+rVV10 missed two of our marks. Taking a top under the free atom's energy plus 0.3 eV as passable, it gave 4 of 5 reported outcomes (3 of them inferred with DFT's help), but not the only one that was blocked, Au at bilayer silica. For K on graphene it gave a binding 46% (0.46 eV) stronger, and a height just over 7% lower, than those on graphite, against marks of 25% and 7%. It met our marks on 6 bond lengths in graphene's holes (1.2% off on average; 4 are EXAFS fits of N-doped carbon powders) and on adatoms' sites and magnetism (5 of 6 right, but not Co's site). The search can miss a lower path or minimum. A second one, with other random starts and twice the effort, moved 5 of 58 random cases' barriers by over 0.1 eV: one down by 0.4 eV (53%), and four up by 8 to 14%. Another learned potential led DFT to a barrier over 0.1 eV lower in 2 of 27 (by 4 to 5%), and to such a deeper minimum in 1 of 28 (by 7% of its binding). Cells about twice as large moved 10 barriers by 0.05 eV on average (1.5% of their mean, but 45% of the smallest), and their binding energies by up to 7%, though the cases that depend most on the k-mesh weren't among them. In 4 cases VASP, on the same structures, differed by up to 0.02 eV in the barrier (at most 8%) and up to 0.13 eV in the binding energy (29% of that one)."], "members": [{"member": "graphene", "r²SCAN+rVV10": 8.05, "HSE06+rVV10": 8.19, "rev-vdW-DF2": 7.94, "RPBE": 8.33}, {"member": "monolayer h-BN", "r²SCAN+rVV10": 5.67, "HSE06+rVV10": 5.6, "rev-vdW-DF2": 5.6, "RPBE": 5.72}], "agreement": {"margin": 0.1, "all methods": {"on_each_member's_sign": {"agree": 2, "disagree": 0}, "on_each_pair's_order": {"agree": 1, "disagree": 0}}, "HSE06+rVV10 against r²SCAN+rVV10": {"on_each_member's_sign": {"agree": 2, "disagree": 0}, "on_each_pair's_order": {"agree": 1, "disagree": 0}, "mean_difference": 0.035, "mean_absolute_difference_as_percent_of_the_mean_size": 1.5, "mean_absolute_difference_in_changes_between_members_as_percent_of_their_mean_size": 8.8}, "rev-vdW-DF2 against r²SCAN+rVV10": {"on_each_member's_sign": {"agree": 2, "disagree": 0}, "on_each_pair's_order": {"agree": 1, "disagree": 0}, "mean_difference": -0.09, "mean_absolute_difference_as_percent_of_the_mean_size": 1.3, "mean_absolute_difference_in_changes_between_members_as_percent_of_their_mean_size": 1.7}, "RPBE against r²SCAN+rVV10": {"on_each_member's_sign": {"agree": 2, "disagree": 0}, "on_each_pair's_order": {"agree": 1, "disagree": 0}, "mean_difference": 0.165, "mean_absolute_difference_as_percent_of_the_mean_size": 2.4, "mean_absolute_difference_in_changes_between_members_as_percent_of_their_mean_size": 9.7}}}, {"quantity": "the atom's binding energy in the deepest minimum that was found at the opening with the sheet's atoms in their places, from the free atom (positive where it binds), in eV", "methods_and_checks": ["Plane-wave PAW DFT in our DFT code, on a neutral, free-standing sheet. r²SCAN+rVV10 (in TaS₂ and NbS₂, rev-vdW-DF2) relaxed the minima and paths, which the learned potential PET-MAD-S 1.6 proposed, and the other functionals are single points at its structures. The barriers are unchecked, as we found no measured one for a metal's passage through a known opening. Against related measurements, mostly on supported sheets or bulk crystals, r²SCAN+rVV10 missed two of our marks. Taking a top under the free atom's energy plus 0.3 eV as passable, it gave 4 of 5 reported outcomes (3 of them inferred with DFT's help), but not the only one that was blocked, Au at bilayer silica. For K on graphene it gave a binding 46% (0.46 eV) stronger, and a height just over 7% lower, than those on graphite, against marks of 25% and 7%. It met our marks on 6 bond lengths in graphene's holes (1.2% off on average; 4 are EXAFS fits of N-doped carbon powders) and on adatoms' sites and magnetism (5 of 6 right, but not Co's site). The search can miss a lower path or minimum. A second one, with other random starts and twice the effort, moved 5 of 58 random cases' barriers by over 0.1 eV: one down by 0.4 eV (53%), and four up by 8 to 14%. Another learned potential led DFT to a barrier over 0.1 eV lower in 2 of 27 (by 4 to 5%), and to such a deeper minimum in 1 of 28 (by 7% of its binding). Cells about twice as large moved 10 barriers by 0.05 eV on average (1.5% of their mean, but 45% of the smallest), and their binding energies by up to 7%, though the cases that depend most on the k-mesh weren't among them. In 4 cases VASP, on the same structures, differed by up to 0.02 eV in the barrier (at most 8%) and up to 0.13 eV in the binding energy (29% of that one)."], "members": [{"member": "graphene", "r²SCAN+rVV10": 2.64, "HSE06+rVV10": 2.6, "rev-vdW-DF2": 2.39, "RPBE": 1.95}, {"member": "monolayer h-BN", "r²SCAN+rVV10": 3.91, "HSE06+rVV10": 3.89, "rev-vdW-DF2": 3.78, "RPBE": 3.33}], "agreement": {"margin": 0.1, "all methods": {"on_each_member's_sign": {"agree": 2, "disagree": 0}, "on_each_pair's_order": {"agree": 1, "disagree": 0}}, "HSE06+rVV10 against r²SCAN+rVV10": {"on_each_member's_sign": {"agree": 2, "disagree": 0}, "on_each_pair's_order": {"agree": 1, "disagree": 0}, "mean_difference": -0.03, "mean_absolute_difference_as_percent_of_the_mean_size": 0.9, "mean_absolute_difference_in_changes_between_members_as_percent_of_their_mean_size": 1.6}, "rev-vdW-DF2 against r²SCAN+rVV10": {"on_each_member's_sign": {"agree": 2, "disagree": 0}, "on_each_pair's_order": {"agree": 1, "disagree": 0}, "mean_difference": -0.19, "mean_absolute_difference_as_percent_of_the_mean_size": 5.8, "mean_absolute_difference_in_changes_between_members_as_percent_of_their_mean_size": 9.4}, "RPBE against r²SCAN+rVV10": {"on_each_member's_sign": {"agree": 2, "disagree": 0}, "on_each_pair's_order": {"agree": 1, "disagree": 0}, "mean_difference": -0.635, "mean_absolute_difference_as_percent_of_the_mean_size": 19.4, "mean_absolute_difference_in_changes_between_members_as_percent_of_their_mean_size": 8.7}}}]}